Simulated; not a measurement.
{"formula": "SrPtO3", "space_group": "Cmcm", "property": "Seebeck coefficient against doping and temperature", "of": {"carriers": "holes"}, "method": {"name": "Boltzmann equation at a constant relaxation time, on HSE06's bands with spin–orbit coupling, as our own script fitted them to its levels and r²SCAN's", "program": "The DFT code and BoltzTraP2 26.3.1", "known_error": "In our only tests with gaps over 1 eV in r²SCAN, on three oxides and TiCoSb, whose gaps reach 2.2 eV, it fell short of all 14 measured coefficients, typically by a third."}, "notes": ["BoltzTraP2 interpolated the bands from 376 k-points that symmetry leaves distinct, and misses further points near the edges by about 1 meV.", "Each mass is that of one parabolic band with as many holes and the same conductivity or Seebeck coefficient.", "While one sign of carrier conducts, the coefficient depends on how the relaxation time changes with energy, and not on its length. The second set of values has scattering in proportion to the density of states, which in doped crystals missed measurements by more, nearly always falling short, and sometimes had the wrong sign.", "Doping only moves the Fermi level in the static crystal's bands, which is crude at 10²¹ per cm³. Phonon drag and polarons are left out, and whether the crystal can be so doped or so heated isn't calculated.", "The remaining notes are on the crystal's structure and ground state.", "In our tests on compounds of Rh, Ir, Pd, Pt or Au with oxygen or a halogen, the gap in r²SCAN was typically 30 to 50% narrower than HSE06's, which may itself be too wide."], "caution": "Some of these results are doubtful; see the notes after them.", "structure": {"cell": {"a": 3.206, "b": 10.28, "c": 7.56}, "sites": [["Sr", "4c", 0, 0.2483, 0.25], ["Pt", "4a", 0, 0, 0], ["O", "4c", 0, 0.9275, 0.25], ["O", "8f", 0, 0.3786, 0.5436]], "relaxed_in": "r²SCAN", "starting_structure": "a calculated one from the Open Quantum Materials Database"}, "values": {"net_doping_per_cm3": [1e+18, 1e+19, 1e+20, 1e+21], "seebeck_coefficient_microvolt_per_K": {"300 K": [758, 560, 362, 170], "600 K": [815, 617, 418, 220], "900 K": [839, 641, 442, 242]}, "seebeck_coefficient_with_scattering_by_density_of_states_microvolt_per_K": {"300 K": [720, 522, 327, 154], "600 K": [811, 613, 415, 223], "900 K": [844, 645, 447, 249]}, "seebeck_coefficient_by_axis_microvolt_per_K": {"a": {"300 K": [726, 528, 330, 136], "600 K": [779, 580, 382, 183], "900 K": [825, 627, 429, 234]}, "b": {"300 K": [759, 560, 362, 164], "600 K": [795, 597, 398, 196], "900 K": [814, 615, 416, 215]}, "c": {"300 K": [763, 565, 367, 175], "600 K": [820, 622, 423, 224], "900 K": [842, 643, 444, 244]}}, "conductivity_over_relaxation_time_1e18_per_ohm_m_s": {"300 K": [0.01, 0.1, 1.0, 9.6], "600 K": [0.0089, 0.089, 0.88, 8.6], "900 K": [0.0079, 0.079, 0.79, 7.7]}, "conductivity_over_relaxation_time_by_axis_1e18_per_ohm_m_s": {"a": {"300 K": [0.0039, 0.039, 0.39, 3.3], "600 K": [0.0026, 0.026, 0.26, 2.3], "900 K": [0.002, 0.02, 0.2, 1.9]}, "b": {"300 K": [0.0012, 0.012, 0.12, 1.2], "600 K": [0.00096, 0.0096, 0.096, 0.91], "900 K": [0.00077, 0.0077, 0.077, 0.72]}, "c": {"300 K": [0.025, 0.25, 2.5, 24], "600 K": [0.023, 0.23, 2.3, 23], "900 K": [0.021, 0.21, 2.1, 20]}}, "fermi_level_below_the_valence_band_top_eV": {"300 K": [-0.17, -0.11, -0.04, 0.03], "600 K": [-0.38, -0.26, -0.14, -0.01], "900 K": [-0.61, -0.43, -0.25, -0.06]}, "conductivity_mass_in_electron_masses": {"300 K": [2.8, 2.8, 2.8, 2.9], "600 K": [3.2, 3.2, 3.2, 3.3], "900 K": [3.6, 3.6, 3.6, 3.7]}, "seebeck_mass_in_electron_masses": {"300 K": [7.8, 7.8, 7.7, 7.4], "600 K": [6.0, 6.0, 6.0, 5.7], "900 K": [4.8, 4.8, 4.8, 4.6]}, "highest_power_factor_over_relaxation_time_1e10_W_per_m_K2_s": {"300 K": 28, "600 K": 41, "900 K": 45}, "doping_at_that_power_factor_per_cm3": {"300 K": 1e+21, "600 K": 1e+21, "900 K": 1e+21}, "seebeck_coefficient_at_that_power_factor_microvolt_per_K": {"300 K": 170, "600 K": 220, "900 K": 242}, "gap_of_these_bands_eV": 2.86}, "ground_state": {"method": "r²SCAN", "program": "dft", "energy_above_hull_meV_per_atom": 0, "magnetic_order": "none"}, "notes_on_the_results": {"notes": ["The bands are r²SCAN's, corrected by a fit to HSE06's own levels at 56 k-points. Near the edges the fit misses a point that is left out of it by about 9 meV, on average.", "The bands have a gap of 2.86 eV, against a gap of 1.45 eV in r²SCAN with spin–orbit coupling.", "Within 0.3 eV of their top, the valence bands have maxima at Γ (one valley) and at a point near k = (0.44, 0.99, 0) (2 valleys, 0.01 eV lower). Here k is in the reciprocal axes of the conventional cell. Valleys with a barrier of under 15 meV between them count as one.", "The values without an axis are for grains of all orientations side by side. It can conduct under 5% as well along b as it does at best, so the coefficient there is of little use.", "The highest power factor is sought among the dopings of 10¹⁷ to 10²¹ per cm³ that give the coefficient the carriers' own sign, and leave the Fermi level within 0.5 eV of the gap. At 300, 600 and 900 K it is still rising at one of those limits."]}, "run_times": {"this_property": ["r²SCAN+SOC single point with band energies, 5 runs (10 atoms, 80 k-points): from 12 s (bands at 12 k-points) to 23 s (bands at 126 k-points) on 16 vCPUs (AMD EPYC), summing to 83 s.", "r²SCAN+SOC single point with band energies, 2 runs (10 atoms, 80 k-points, bands at 4 k-points): 11 to 17 s each on 4 vCPUs (AMD EPYC).", "Gaussian-process model of a hybrid's correction to the bands, 4 runs: 1 to 2 s each on 4 vCPUs (Intel Xeon), summing to 5 s.", "HSE06+SOC single point with band energies, 3 runs (10 atoms, 45 k-points, light settings): from 35 s (bands at 13 k-points) to 45 s (bands at 18 k-points) on 16 vCPUs (AMD EPYC), summing to 1.9 min.", "BoltzTraP2, band interpolation and Boltzmann transport (10 atoms, 7 bands, 376 irreducible k-points): 6 s on 4 vCPUs (Intel Xeon).", "BoltzTraP2, band interpolation and search for valleys (10 atoms, 7 bands, 376 irreducible k-points): 3 s on 4 vCPUs (Intel Xeon).", "Together these used 56 vCPU-minutes."]}}